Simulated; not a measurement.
{"formula": "Ag2BiInS4", "space_group": "Pmn2_1", "property": "effective masses", "method": {"name": "r²SCAN+rVV10 without spin–orbit coupling or phonons, as the bare bands' conductivity masses, averaged over each edge's carriers at 300 K", "program": "The DFT code and BoltzTraP2 26.3.1", "known_error": "Without spin–orbit coupling, masses in compounds of Tl, Pb, Bi, Po or At can be far off, and in our tests on two lead chalcogenides were about four times the measured ones or more."}, "notes": ["A carrier's mass is the harmonic mean over directions.", "The distance to the next band is the least at one k-point, among the states within 0.1 eV of the edge.", "Spin–orbit coupling on its heavy atoms can change the masses markedly.", "Coordinates of k are in the reciprocal axes of the conventional cell.", "The remaining notes are on the crystal's structure and ground state.", "r²SCAN+rVV10 puts Cu's and Ag's filled d levels too high, so such a compound's gap is typically 0.6 to 1.1 eV too narrow, and can close.", "With spin–orbit coupling a gap in r²SCAN+rVV10 is usually too narrow, so it needn't be nearer the real one than the gap without."], "structure": {"cell": {"a": 9.318, "b": 6.651, "c": 6.427}, "sites": [["Ag", "4b", 0.2557, 0.1907, 0], ["Bi", "2a", 0, 0.2741, 0.4865], ["In", "2a", 0, 0.6592, 1.0076], ["S", "2a", 0, 0.3036, 0.8916], ["S", "2a", 0, 0.6571, 0.3984], ["S", "4b", 0.2211, 0.8192, 0.8943]], "relaxed_in": "r²SCAN+rVV10", "starting_structure": "a calculated one from the Alexandria database"}, "values": {"electron_mass_mₑ": 0.48, "electron_masses_by_direction_mₑ": {"along c": 0.38, "along a": 0.49, "along b": 0.64}, "electron_density_of_states_mass_mₑ": 0.75, "effective_density_of_conduction_states_at_300_K_per_cm3": 1.6e+19, "conduction_bottom_at": "near k = (0, 0.48, 0.4)", "distance_to_the_next_conduction_band_eV": 0.0, "hole_mass_mₑ": 0.98, "hole_masses_by_direction_mₑ": {"along b": 0.65, "along a": 1.2, "along c": 1.5}, "hole_density_of_states_mass_mₑ": 1.0, "effective_density_of_valence_states_at_300_K_per_cm3": 2.6e+19, "valence_top_at": "zone-boundary point k = (0, 0.5, 0)", "distance_to_the_next_valence_band_eV": 0.06}, "ground_state": {"method": "r²SCAN+rVV10", "program": "dft", "energy_above_hull_meV_per_atom": 76, "magnetic_order": "none"}, "run_times": {"this_property": ["r²SCAN+rVV10 single point with band energies, 6 runs (16 atoms, 24 k-points): from 13 s (bands at 36 k-points) to 48 s (bands at 320 k-points) on 16 vCPUs (AMD EPYC), summing to 3.3 min.", "r²SCAN+rVV10 single point with band energies (16 atoms, 24 k-points, bands at 1 k-point): 12 s on 4 vCPUs (AMD EPYC).", "BoltzTraP2, band interpolation and Boltzmann transport (16 atoms, 6 bands, 664 irreducible k-points): 13 s on 4 vCPUs (AMD EPYC).", "Together these used 55 vCPU-minutes."]}}